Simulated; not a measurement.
{"material": "P4₂/nmc Nb₄O₅(201) on P6₃/mmc CuS(0001)", "family": "joints between two conductors", "design": {"substrate": "CuS", "film": "Nb4O5", "fit": 1}, "method": "One abrupt interface between two stoichiometric slabs in vacuum, at 0 K, with the film strained to the substrate. Indices are on the axes of each space group's standard setting. Each crystal was relaxed beforehand in r²SCAN+rVV10 in VASP. The learned potential PET-MAD ranked its faces and endings, and with D3 chose the arrangement, and but for magnetic metals and some other magnets set the film's thinning and inner displacements and each slab's far face, which DFT holds as they are. r²SCAN+rVV10 in our DFT code (PAW, 480 eV, dipole correction) relaxed up to 6 Å on each side of the interface, and the same atoms of each slab alone, for up to three pairs of endings. The values are those of the pair whose joined cell has the lowest energy in that DFT, once their unlike far faces are allowed for. The joined cells have the same atoms, and what one far face costs more than another is taken from single points of the same method, on slabs as wide as one repeat of the ending, which have those far faces, as the potential relaxed them, under the same top.", "check_against_measurements": {"summary": "The works were compared with published values for 30 pairs. The 6 pairs of solid elements, whose values rest on estimated surface energies, were 0.27 J/m² off (root mean square), but the 24 of a metal on a carbide, nitride or boride, mostly measured as liquid drops and then raised by 28% (the median by which the solid metals' calculated surface energies exceed their liquids' measured surface tensions), were 1.3 J/m² too high on average, and their differences hardly beat predicting none (1.15 against 1.26 J/m²). The work functions of 41 faces, nearly all of elements, were 0.31 eV off, and 0.11 eV too low on average. Works between other compounds, and the distance, are unchecked. About a fifth of the library was added after this comparison: most of its magnets, ordered alloys and semimetals, every crystal of over 24 atoms, and those with Pr, Nd or a noble gas.", "properties": {"work of separation": {"bar": "missed, with an error in a change of 1.18 J/m², against a bar of 0.45 and 1.44 for predicting no change", "least_change_taken_as_resolved": "1.45 J/m²"}, "contact potential": {"bar": "missed, with an error in a change of 0.41 eV, against a bar of 0.30 and 0.82 for predicting no change", "least_change_taken_as_resolved": "0.45 eV"}}}, "warnings": ["Nothing tests how far the two crystals would react in time, or whether this interface could be grown. Other faces, endings or oxygen contents can give very different values."], "caution": "Some of these results are doubtful; see the notes after them.", "substrate": {"formula": "CuS", "space_group": "P6_3/mmc", "lattice_lengths_A": [3.755, 3.755, 16.253], "face": "(0001)", "cells_in_the_ending": 1, "outer_planes_before_relaxing": "CuS, Cu at 2.3 Å", "on_the_relaxed_bare_face": "each element's outermost atom lies at a depth of 0.0 Å for S and 0.0 Å for Cu", "bare_work_function_eV": 5.64}, "film": {"formula": "Nb4O5", "space_group": "P4_2/nmc", "lattice_lengths_A": [6.645, 6.645, 4.8], "face": "(201)", "cells_in_the_ending": 1, "outer_planes_before_relaxing": "O₃, NbO₂ at 0.4 Å, Nb₆ at 0.9 Å, NbO₂ at 1.3 Å", "on_the_relaxed_bare_face": "each element's outermost atom lies at a depth of 0.0 Å for O and 0.6 Å for Nb", "note": "The lattice lengths are the unstrained crystal's, and the bare levels the strained film's.", "bare_work_function_eV": 3.89}, "fit": "1 cell of Nb₄O₅(201) on 6 of CuS(0001), with [010] along [1-100], in 73.3 Å² and 162 atoms; the film is strained by −2.1% and −3.5% in the plane and +2.5% along its normal", "values": {"work_of_separation_J_per_m2": null, "shortest_distance_across_A": 2.3, "contact_potential_eV": -1.75}, "standard_errors": {}, "definitions": {"work_of_separation_J_per_m2": "The energy to part the interface into two relaxed slabs, with the film still strained.", "shortest_distance_across_A": "The shortest distance between an atom of the substrate and one of the film.", "contact_potential_eV": "The film's work function less the substrate's, on the bare faces that join."}, "search": ["CuS ends, before relaxing and in one cell of its face, in CuS, Cu at 2.3 Å", "Nb₄O₅ ends, before relaxing and in one cell of its face, in O₃, NbO₂ at 0.4 Å, Nb₆ at 0.9 Å, NbO₂ at 1.3 Å"], "other_endings": null, "bonding": "shortest distance across 2.30 Å (O–Cu, the film's atom first); contacts within 1.17 times their covalent radii and 0.7 Å of both atoms' shortest: O–Cu 1.4 per nm² at 2.30 Å, Nb–S 9.6 per nm² at 2.50–3.05 Å, Nb–Cu 6.8 per nm² at 2.88–3.06 Å", "structure": {"cell_A": [[0.0, 6.504, 0.0], [-11.265, 0.0, 0.0], [0.0, 0.0, 43.2]], "symbols": "Cu S S Cu Cu S Cu S S Cu Cu S Cu S S Cu Cu S Cu S S Cu Cu S Cu S S Cu Cu S Cu S S Cu Cu S Cu S S Cu Cu S Cu S S Cu Cu S Cu S S Cu Cu S Cu S S Cu Cu S Cu S S Cu Cu S Cu S S Cu Cu S O O O O O Nb Nb Nb Nb Nb Nb Nb Nb O O O O O O O O O O Nb Nb Nb Nb Nb Nb Nb Nb O O O O O O O O O O Nb Nb Nb Nb Nb Nb Nb Nb O O O O O O O O O O Nb Nb Nb Nb Nb Nb Nb Nb O O O O O O O O O O Nb Nb Nb Nb Nb Nb Nb Nb O O O O O", "substrate_atoms": 72, "positions_from_the_learned_potential_A": [[-7.54, 2.16, 7.21], [-7.53, 6.49, 7.41], [-7.53, 0.0, 9.6], [-5.66, 1.08, 10.29], [-7.51, 2.17, 12.59], [-5.63, 1.08, 12.59], [-5.63, 1.08, 14.92], [-7.51, 0.0, 15.61], [-7.53, 0.04, 17.74], [-7.51, 2.18, 18.54], [-5.65, 1.22, 21.42], [-7.5, 2.32, 20.91], [-9.41, 5.41, 7.21], [-9.41, 3.24, 7.41], [-9.41, 3.25, 9.6], [-7.53, 4.34, 10.29], [-9.39, 5.42, 12.59], [-7.51, 4.34, 12.59], [-7.51, 4.34, 14.92], [-9.39, 3.25, 15.61], [-9.36, 3.27, 17.74], [-9.38, 5.42, 18.37], [-7.49, 4.55, 21.18], [-9.34, 5.57, 20.57], [-3.78, 2.16, 7.21], [-3.78, 6.49, 7.41], [-3.78, 0.0, 9.6], [-1.9, 1.08, 10.29], [-3.76, 2.17, 12.59], [-1.88, 1.08, 12.59], [-1.88, 1.08, 14.92], [-3.76, 0.0, 15.61], [-3.75, 0.01, 17.72], [-3.77, 2.16, 18.49], [-1.95, 1.21, 20.87], [-3.86, 2.31, 20.76], [-5.66, 5.41, 7.21], [-5.66, 3.24, 7.41], [-5.66, 3.25, 9.6], [-3.78, 4.34, 10.29], [-5.63, 5.42, 12.59], [-3.76, 4.34, 12.59], [-3.76, 4.34, 14.92], [-5.63, 3.25, 15.61], [-5.64, 3.22, 17.75], [-5.65, 5.41, 18.05], [-3.61, 4.49, 21.03], [-5.53, 5.52, 22.04], [-0.03, 2.16, 7.21], [-0.02, 6.49, 7.41], [-0.02, 0.0, 9.6], [-9.41, 1.08, 10.29], [0.0, 2.17, 12.59], [-9.39, 1.08, 12.59], [-9.39, 1.08, 14.92], [0.0, 0.0, 15.61], [-11.25, 6.48, 17.7], [-0.0, 2.17, 18.05], [-9.44, 1.21, 21.17], [-0.09, 2.32, 21.69], [-1.9, 5.41, 7.21], [-1.9, 3.24, 7.41], [-1.9, 3.25, 9.6], [-0.02, 4.34, 10.29], [-1.88, 5.42, 12.59], [0.0, 4.34, 12.59], [0.0, 4.34, 14.92], [-1.88, 3.25, 15.61], [-1.91, 3.24, 17.72], [-1.88, 5.4, 18.3], [-11.2, 4.52, 21.14], [-1.78, 5.56, 20.48], [-8.35, 0.76, 35.98], [-8.35, 3.86, 35.99], [-11.2, 2.31, 35.7], [-2.54, 0.9, 35.74], [-2.54, 3.72, 35.74], [-9.29, 5.56, 35.44], [-3.93, 2.31, 35.05], [-0.66, 4.14, 35.13], [-0.66, 0.47, 35.13], [-6.68, 3.62, 34.83], [-6.68, 1.0, 34.83], [-3.18, 5.56, 34.99], [-9.22, 2.31, 34.72], [-4.7, 0.41, 34.57], [-4.7, 4.2, 34.57], [-7.48, 5.56, 34.27], [-10.02, 0.41, 34.1], [-10.02, 4.2, 34.1], [-1.03, 0.93, 33.2], [-1.03, 3.69, 33.2], [-3.62, 2.31, 33.13], [-6.36, 0.92, 32.76], [-6.36, 3.7, 32.76], [-1.84, 5.56, 32.69], [-7.81, 2.31, 32.37], [-4.46, 4.26, 32.36], [-4.46, 0.36, 32.36], [-10.45, 3.64, 32.14], [-10.45, 0.97, 32.14], [-7.13, 5.56, 32.11], [-1.81, 2.31, 31.81], [-8.54, 0.44, 31.71], [-8.54, 4.17, 31.71], [-11.26, 5.56, 31.53], [-2.62, 0.44, 31.33], [-2.62, 4.18, 31.33], [-4.86, 0.93, 30.4], [-4.86, 3.68, 30.4], [-7.49, 2.3, 30.19], [-10.2, 0.93, 30.0], [-10.2, 3.69, 30.0], [-5.65, 5.56, 29.87], [-0.36, 2.31, 29.57], [-8.28, 4.22, 29.58], [-8.28, 0.39, 29.58], [-3.02, 3.65, 29.34], [-3.02, 0.97, 29.35], [-10.94, 5.56, 29.35], [-5.65, 2.31, 29.05], [-1.09, 0.43, 28.92], [-1.09, 4.18, 28.92], [-3.81, 5.56, 28.73], [-6.44, 0.43, 28.52], [-6.43, 4.19, 28.52], [-8.66, 0.93, 27.59], [-8.66, 3.68, 27.59], [-0.02, 2.31, 27.39], [-2.75, 0.92, 27.21], [-2.75, 3.7, 27.21], [-9.47, 5.56, 27.12], [-4.17, 2.31, 26.8], [-0.83, 4.22, 26.79], [-0.83, 0.39, 26.79], [-6.84, 3.62, 26.53], [-6.84, 1.0, 26.53], [-3.5, 5.56, 26.54], [-9.46, 2.31, 26.23], [-4.92, 0.45, 26.11], [-4.93, 4.17, 26.12], [-7.67, 5.55, 25.79], [-10.24, 0.41, 25.75], [-10.24, 4.2, 25.75], [-1.22, 0.99, 24.84], [-1.23, 3.64, 24.83], [-3.74, 2.31, 24.64], [-6.56, 0.95, 24.36], [-6.55, 3.67, 24.34], [-2.0, 5.57, 24.28], [-8.03, 2.31, 23.84], [-4.57, 4.2, 24.03], [-4.59, 0.43, 24.01], [-10.62, 3.7, 23.81], [-10.61, 0.95, 23.83], [-7.33, 5.56, 23.83], [-1.95, 2.3, 23.44], [-8.73, 0.42, 23.32], [-8.75, 4.18, 23.33], [-0.11, 5.58, 23.34], [-2.83, 0.49, 23.04], [-2.82, 4.12, 23.03]], "relaxed_positions_A": [[-7.54, 2.16, 7.21], [-7.53, 6.49, 7.41], [-7.53, 0.0, 9.6], [-5.66, 1.08, 10.29], [-7.51, 2.17, 12.59], [-5.63, 1.08, 12.59], [-5.63, 1.08, 14.92], [-7.51, 0.0, 15.61], [-7.54, 0.02, 17.74], [-7.53, 2.17, 18.55], [-5.69, 1.2, 21.27], [-7.54, 2.36, 20.9], [-9.41, 5.41, 7.21], [-9.41, 3.24, 7.41], [-9.41, 3.25, 9.6], [-7.53, 4.34, 10.29], [-9.39, 5.42, 12.59], [-7.51, 4.34, 12.59], [-7.51, 4.34, 14.92], [-9.39, 3.25, 15.61], [-9.37, 3.26, 17.75], [-9.38, 5.4, 18.43], [-7.48, 4.6, 21.07], [-9.38, 5.65, 20.64], [-3.78, 2.16, 7.21], [-3.78, 6.49, 7.41], [-3.78, 0.0, 9.6], [-1.9, 1.08, 10.29], [-3.76, 2.17, 12.59], [-1.88, 1.08, 12.59], [-1.88, 1.08, 14.92], [-3.76, 0.0, 15.61], [-3.73, -0.01, 17.71], [-3.76, 2.13, 18.49], [-1.99, 1.28, 20.62], [-3.9, 2.36, 20.77], [-5.66, 5.41, 7.21], [-5.66, 3.24, 7.41], [-5.66, 3.25, 9.6], [-3.78, 4.34, 10.29], [-5.63, 5.42, 12.59], [-3.76, 4.34, 12.59], [-3.76, 4.34, 14.92], [-5.63, 3.25, 15.61], [-5.64, 3.2, 17.74], [-5.64, 5.4, 18.05], [-3.75, 4.57, 20.95], [-5.54, 5.56, 22.01], [-0.03, 2.16, 7.21], [-0.02, 6.49, 7.41], [-0.02, 0.0, 9.6], [-9.41, 1.08, 10.29], [0.0, 2.17, 12.59], [-9.39, 1.08, 12.59], [-9.39, 1.08, 14.92], [0.0, 0.0, 15.61], [-11.26, 6.44, 17.7], [-0.0, 2.13, 18.12], [-9.53, 1.34, 21.06], [-0.21, 2.34, 21.58], [-1.9, 5.41, 7.21], [-1.9, 3.24, 7.41], [-1.9, 3.25, 9.6], [-0.02, 4.34, 10.29], [-1.88, 5.42, 12.59], [0.0, 4.34, 12.59], [0.0, 4.34, 14.92], [-1.88, 3.25, 15.61], [-1.91, 3.23, 17.73], [-1.87, 5.37, 18.32], [-11.25, 4.58, 21.18], [-1.85, 5.6, 20.5], [-8.33, 0.76, 35.97], [-8.33, 3.86, 35.97], [-11.18, 2.3, 35.69], [-2.52, 0.89, 35.73], [-2.52, 3.72, 35.73], [-9.27, 5.56, 35.43], [-3.9, 2.31, 35.04], [-0.64, 4.14, 35.12], [-0.63, 0.47, 35.11], [-6.65, 3.62, 34.82], [-6.66, 1.0, 34.82], [-3.16, 5.56, 34.97], [-9.2, 2.31, 34.71], [-4.68, 0.41, 34.56], [-4.68, 4.2, 34.56], [-7.45, 5.56, 34.26], [-10.0, 0.41, 34.09], [-9.99, 4.2, 34.08], [-1.01, 0.92, 33.19], [-1.01, 3.69, 33.19], [-3.59, 2.3, 33.12], [-6.34, 0.92, 32.75], [-6.34, 3.69, 32.75], [-1.82, 5.56, 32.68], [-7.78, 2.31, 32.36], [-4.44, 4.25, 32.35], [-4.44, 0.36, 32.35], [-10.43, 3.64, 32.13], [-10.43, 0.97, 32.13], [-7.11, 5.56, 32.1], [-1.79, 2.31, 31.8], [-8.52, 0.44, 31.7], [-8.52, 4.17, 31.7], [-11.24, 5.56, 31.51], [-2.6, 0.44, 31.32], [-2.6, 4.17, 31.32], [-4.83, 0.93, 30.38], [-4.84, 3.68, 30.39], [-7.47, 2.3, 30.18], [-10.18, 0.93, 29.99], [-10.18, 3.69, 29.99], [-5.63, 5.56, 29.86], [-0.34, 2.3, 29.56], [-8.25, 4.21, 29.56], [-8.26, 0.39, 29.56], [-3.0, 3.65, 29.33], [-2.99, 0.97, 29.33], [-10.91, 5.56, 29.34], [-5.62, 2.31, 29.03], [-1.07, 0.43, 28.91], [-1.07, 4.18, 28.91], [-3.78, 5.56, 28.71], [-6.41, 0.43, 28.51], [-6.41, 4.18, 28.5], [-8.63, 0.93, 27.58], [-8.63, 3.68, 27.58], [-0.01, 2.31, 27.38], [-2.72, 0.92, 27.19], [-2.72, 3.69, 27.19], [-9.44, 5.56, 27.1], [-4.13, 2.31, 26.78], [-0.8, 4.22, 26.77], [-0.8, 0.39, 26.77], [-6.8, 3.61, 26.52], [-6.8, 1.0, 26.53], [-3.45, 5.56, 26.55], [-9.42, 2.3, 26.22], [-4.89, 0.43, 26.11], [-4.89, 4.18, 26.11], [-7.63, 5.55, 25.77], [-10.22, 0.41, 25.74], [-10.22, 4.2, 25.75], [-1.19, 0.99, 24.81], [-1.19, 3.64, 24.79], [-3.73, 2.31, 24.62], [-6.5, 0.95, 24.34], [-6.5, 3.67, 24.3], [-1.97, 5.57, 24.25], [-7.98, 2.3, 23.91], [-4.53, 4.21, 24.0], [-4.54, 0.42, 24.0], [-10.58, 3.67, 23.82], [-10.6, 0.98, 23.81], [-7.33, 5.56, 23.82], [-1.95, 2.29, 23.38], [-8.72, 0.42, 23.4], [-8.73, 4.17, 23.39], [-0.12, 5.57, 23.31], [-2.8, 0.51, 23.01], [-2.79, 4.1, 22.99]], "largest_force_eV_per_A": 0.037}, "notes_on_the_results": {"warnings": ["The joined cell has rearranged, moving an atom of S in CuS by 1.3 Å, and another search could end elsewhere.", "The comparison with measurements ranked the pairs of endings by their works of separation less the learned potential's costs of cutting their faces, and wasn't repeated with this ranking."], "why_null": "Values of work_of_separation_J_per_m2 and other_endings that aren't known to be sound are left out."}, "run_times": ["structure search with the learned potential PET-MAD and D3 (162 atoms): 299 s on 16 vCPUs (AMD EPYC).", "r²SCAN+rVV10 relaxation of a slab in our DFT code, 5 runs (72 to 162 atoms): 66 to 851 s each on 16 vCPUs (AMD EPYC).", "r²SCAN+rVV10 single point of a slab in our DFT code, 2 runs (162 atoms): 265 to 414 s each on 60 vCPUs (AMD EPYC, Intel Xeon).", "r²SCAN+rVV10 single point of a slab in our DFT code, 3 runs (72 to 90 atoms): 92 to 147 s each on 16 vCPUs (AMD EPYC).", "r²SCAN+rVV10 single points of two or three slabs that differ in their far faces, for the ranking, in our DFT code (12 to 24 atoms): 168 s on 16 vCPUs (Intel Xeon)."]}